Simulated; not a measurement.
{"formula": "C13H14AgBF4N2S2", "space_group": "P-1", "property": "electric field gradients and quadrupole couplings", "method": {"name": "r²SCAN+rVV10", "program": "dft", "known_error": "In our tests on 74 crystals, 83 quadrupole couplings of various elements lay typically 10% from the measured ones, and within 25% four times in five, though small ones can be far off."}, "notes": ["The gradients are for atoms at rest. Vzz is the tensor's principal value of largest size. A coupling is the size of eQVzz/h, for the isotope's tabulated quadrupole moment Q (Stone, IAEA, INDC(NDS)-0833, 2021). A site's number counts its element's sites in the structure's order.", "Our tests had no ²H, and no ¹⁴N in a molecule. Where water or a CH₃, NH₃ or NH₄ group turns, a measured coupling is an average, and can be far smaller.", "The remaining notes are on the crystal's structure and ground state.", "r²SCAN+rVV10 puts Cu's and Ag's filled d levels too high, so such a compound's gap is typically 0.6 to 1.1 eV too narrow, and can close."], "caution": "Some of these results are doubtful; see the notes after them.", "structure": {"cell": {"a": 9.315, "b": 10.377, "c": 9.643, "alpha": 67.37, "beta": 87.67, "gamma": 61.63}, "sites": [["Ag", "2i", 0.0913, 0.4139, 0.1812], ["B", "2i", 0.2886, 0.9697, 0.4046], ["C", "2i", 0.122, 0.6512, 0.5799], ["C", "2i", 0.1287, 0.979, 0.8261], ["C", "2i", 0.1572, 0.3953, 0.6571], ["C", "2i", 0.191, 0.0917, 0.7301], ["C", "2i", 0.2178, 0.8214, 0.8082], ["C", "2i", 0.2385, 0.6233, 0.4855], ["C", "2i", 0.2744, 0.3587, 0.5631], ["C", "2i", 0.3151, 0.4746, 0.4775], ["C", "2i", 0.2978, 0.4994, 0.9418], ["C", "2i", 0.3735, 0.229, 0.0436], ["C", "2i", 0.4219, 0.4745, 0.8529], ["C", "2i", 0.4798, 0.6787, 0.141], ["C", "2i", 0.5046, 0.8035, 0.0451], ["N", "2i", 0.0818, 0.5397, 0.6646], ["N", "2i", 0.2761, 0.3774, 0.0375], ["H", "2i", 0.005, 0.9639, 0.2095], ["H", "2i", 0.0568, 0.7657, 0.5886], ["H", "2i", 0.1512, 0.9554, 0.9464], ["H", "2i", 0.155, 0.1309, 0.6084], ["H", "2i", 0.1894, 0.8412, 0.6909], ["H", "2i", 0.2668, 0.7171, 0.4208], ["H", "2i", 0.3258, 0.0331, 0.7566], ["H", "2i", 0.3344, 0.2428, 0.5576], ["H", "2i", 0.3514, 0.7659, 0.8405], ["H", "2i", 0.3509, 0.1359, 0.1228], ["H", "2i", 0.4083, 0.4459, 0.4066], ["H", "2i", 0.3847, 0.7015, 0.211], ["H", "2i", 0.4302, 0.9236, 0.0399], ["H", "2i", 0.437, 0.5742, 0.7773], ["S", "2i", 0.0961, 0.2632, 0.7785], ["S", "2i", 0.1518, 0.6865, 0.9365], ["F", "2i", 0.1294, -0.0083, 0.4216], ["F", "2i", 0.2871, 0.1136, 0.3779], ["F", "2i", 0.3335, 0.9307, 0.2789], ["F", "2i", 0.4017, 0.8451, 0.5366]], "relaxed_in": "r²SCAN+rVV10", "starting_structure": "a measured one from the Crystallography Open Database"}, "values": {"sites": {"Ag": {"Vzz_1e21_V_per_m2": -21.6, "asymmetry": 0.15}, "B": {"Vzz_1e21_V_per_m2": -0.108, "asymmetry": 0.56, "Vzz_axis": "at 15° to its shortest bond (to F)", "isotope": "11B", "quadrupole_coupling_size_MHz": 0.106, "highest_NQR_line_MHz": 0.056}, "C1": {"Vzz_1e21_V_per_m2": -3.09, "asymmetry": 0.99}, "C2": {"Vzz_1e21_V_per_m2": -1.08, "asymmetry": 0.88}, "C3": {"Vzz_1e21_V_per_m2": -2.04, "asymmetry": 0.79}, "C4": {"Vzz_1e21_V_per_m2": 2.72, "asymmetry": 0.4}, "C5": {"Vzz_1e21_V_per_m2": 2.99, "asymmetry": 0.4}, "C6": {"Vzz_1e21_V_per_m2": 2.73, "asymmetry": 0.04}, "C7": {"Vzz_1e21_V_per_m2": 2.68, "asymmetry": 0.38}, "C8": {"Vzz_1e21_V_per_m2": 3.92, "asymmetry": 0.07}, "C9": {"Vzz_1e21_V_per_m2": -2.0, "asymmetry": 0.8}, "C10": {"Vzz_1e21_V_per_m2": 3.25, "asymmetry": 1.0}, "C11": {"Vzz_1e21_V_per_m2": 2.25, "asymmetry": 0.35}, "C12": {"Vzz_1e21_V_per_m2": 3.99, "asymmetry": 0.05}, "C13": {"Vzz_1e21_V_per_m2": 2.55, "asymmetry": 0.04}, "N1": {"Vzz_1e21_V_per_m2": -5.19, "asymmetry": 0.29, "isotope": "14N", "quadrupole_coupling_size_MHz": 2.57, "highest_NQR_line_MHz": 2.11}, "N2": {"Vzz_1e21_V_per_m2": -5.17, "asymmetry": 0.3, "isotope": "14N", "quadrupole_coupling_size_MHz": 2.55, "highest_NQR_line_MHz": 2.11}, "H1": {"Vzz_1e21_V_per_m2": 2.68, "asymmetry": 0.04, "isotope": "2H", "quadrupole_coupling_size_MHz": 0.185, "highest_NQR_line_MHz": 0.141}, "H2": {"Vzz_1e21_V_per_m2": 2.67, "asymmetry": 0.06, "isotope": "2H", "quadrupole_coupling_size_MHz": 0.185, "highest_NQR_line_MHz": 0.141}, "H3": {"Vzz_1e21_V_per_m2": 2.68, "asymmetry": 0.04, "isotope": "2H", "quadrupole_coupling_size_MHz": 0.185, "highest_NQR_line_MHz": 0.141}, "H4": {"Vzz_1e21_V_per_m2": 2.71, "asymmetry": 0.03, "isotope": "2H", "quadrupole_coupling_size_MHz": 0.188, "highest_NQR_line_MHz": 0.142}, "H5": {"Vzz_1e21_V_per_m2": 2.7, "asymmetry": 0.05, "isotope": "2H", "quadrupole_coupling_size_MHz": 0.187, "highest_NQR_line_MHz": 0.142}, "H6": {"Vzz_1e21_V_per_m2": 2.86, "asymmetry": 0.07, "isotope": "2H", "quadrupole_coupling_size_MHz": 0.197, "highest_NQR_line_MHz": 0.151}, "H7": {"Vzz_1e21_V_per_m2": 2.72, "asymmetry": 0.03, "isotope": "2H", "quadrupole_coupling_size_MHz": 0.188, "highest_NQR_line_MHz": 0.142}, "H8": {"Vzz_1e21_V_per_m2": 2.83, "asymmetry": 0.07, "isotope": "2H", "quadrupole_coupling_size_MHz": 0.196, "highest_NQR_line_MHz": 0.15}, "H9": {"Vzz_1e21_V_per_m2": 2.74, "asymmetry": 0.04, "isotope": "2H", "quadrupole_coupling_size_MHz": 0.19, "highest_NQR_line_MHz": 0.144}, "H10": {"Vzz_1e21_V_per_m2": 2.68, "asymmetry": 0.09, "isotope": "2H", "quadrupole_coupling_size_MHz": 0.185, "highest_NQR_line_MHz": 0.143}, "H11": {"Vzz_1e21_V_per_m2": 2.89, "asymmetry": 0.03, "isotope": "2H", "quadrupole_coupling_size_MHz": 0.2, "highest_NQR_line_MHz": 0.151}, "H12": {"Vzz_1e21_V_per_m2": 2.88, "asymmetry": 0.04, "isotope": "2H", "quadrupole_coupling_size_MHz": 0.199, "highest_NQR_line_MHz": 0.151}, "H13": {"Vzz_1e21_V_per_m2": 2.9, "asymmetry": 0.06, "isotope": "2H", "quadrupole_coupling_size_MHz": 0.201, "highest_NQR_line_MHz": 0.153}, "H14": {"Vzz_1e21_V_per_m2": 2.86, "asymmetry": 0.09, "isotope": "2H", "quadrupole_coupling_size_MHz": 0.197, "highest_NQR_line_MHz": 0.153}, "S1": {"Vzz_1e21_V_per_m2": -22.2, "asymmetry": 0.79, "isotope": "33S", "quadrupole_coupling_size_MHz": 37.3, "highest_NQR_line_MHz": 20.5}, "S2": {"Vzz_1e21_V_per_m2": -21.1, "asymmetry": 0.82, "isotope": "33S", "quadrupole_coupling_size_MHz": 35.3, "highest_NQR_line_MHz": 19.5}, "F1": {"Vzz_1e21_V_per_m2": 13.7, "asymmetry": 0.04}, "F2": {"Vzz_1e21_V_per_m2": 14.2, "asymmetry": 0.05}, "F3": {"Vzz_1e21_V_per_m2": 13.9, "asymmetry": 0.07}, "F4": {"Vzz_1e21_V_per_m2": 14.5, "asymmetry": 0.02}}}, "ground_state": {"method": "r²SCAN+rVV10", "program": "dft", "energy_above_hull_meV_per_atom": 185, "magnetic_order": "none"}, "notes_on_the_results": {"notes": ["By Löwdin's projections, B's p orbital along the axis of Vzz holds 0.51 electrons, and the two across it 0.51 each on average. These counts move charge from anions to cations, so they compare only between sites with like neighbours, and to about 0.03 electron. In our tests an imbalance of under 0.2 electron followed the gradient poorly.", "Where the asymmetry is near 1, Vzz's sign and axis say little.", "The remaining notes are on the crystal's structure and ground state.", "The crystal's relaxation moved far from the starting structure.", "Its volume ends 7% smaller and its cell's c ends 10% shorter than in the measured structure from which it began. The calculation leaves out thermal and zero-point expansion."]}, "run_times": {"this_property": ["r²SCAN+rVV10 single point with electric field gradients (74 atoms, 4×4×4 k-mesh): 49 s on 16 vCPUs (Intel Xeon).", "r²SCAN+rVV10 single point (74 atoms, 4×4×4 k-mesh): 73 s on 16 vCPUs (Intel Xeon).", "Together these used 33 vCPU-minutes."]}}